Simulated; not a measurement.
{"formula": "Mg2Pt2Zn3", "space_group": "C2/m", "property": "orbital make-up of the electronic states", "method": {"name": "r²SCAN, with Löwdin's projections of the states", "program": "our DFT code", "known_error": "In our tests on 61 crystals, our DFT code and VASP agreed within 0.05 eV on a centre and 1 point on a share nine times in ten, but another choice of orbitals often changes a share by 10 to 60% of itself, and typically moves a centre by 0.1 eV, or by 0.3 for an early metal's d and 0.7 for a metal's p."}, "notes": ["Our DFT code projects the states on free atoms' orbitals, made orthogonal by Löwdin's method, and our own script averages over energy, so counts and shares are approximate.", "A shell's centre is the mean energy of the middle 80% of its filled states, over all its element's atoms, and its marks are the means around their 10% and 90% points. Its count includes its share of the bonds, so a formally empty shell has one too.", "In our tests against measurement (in arXiv:1505.05245 and arXiv:2007.11150), r²SCAN put the d states of Zn and Cd 1.6 to 3.2 eV too high.", "Energies are from the Fermi level, and states are counted down to −12 eV, or −17 for Zn 3d. A shell may have gaps between its marks, so its centre is a mean and needn't be a level. Weight in a distant band can pull a mark far out, and the centre too.", "Densities of states are of both spins, and are converged to about 5%, except beside narrow peaks and in dips. Those at the Fermi level are averaged over about 0.1 eV, so beside a steep edge they take in its tail.", "These states are calculated without spin–orbit coupling, which would split Pt 5d."], "caution": "Some of these results are doubtful; see the notes after them.", "structure": {"cell": {"a": 9.035, "b": 3.777, "c": 6.209, "beta": 95.56}, "sites": [["Mg", "4i", 0.1363, 0, 0.4267], ["Pt", "4i", 0.4206, 0, 0.2658], ["Zn", "2a", 0, 0, 0], ["Zn", "4i", 0.2847, 0, 0.8672]], "relaxed_in": "r²SCAN", "starting_structure": "a calculated one from the Alexandria database"}, "values": {"filled_shells": {"Pt 5d": {"electrons_per_atom": 9.4, "centre_eV": -3.5, "lower_mark_eV": -5.3, "upper_mark_eV": -2.1}, "Zn 3d": {"electrons_per_atom": 10.0, "centre_eV": -7.67, "lower_mark_eV": -8.2, "upper_mark_eV": -7.0}}, "states_at_the_fermi_level_per_eV_per_atom": 0.22, "mean_states_per_eV_per_atom_in_ranges_from_the_fermi_level": {"−1.5 to 0 eV": 0.3, "−0.3 to 0 eV": 0.26, "0 to 0.3 eV": 0.2, "0 to 1.5 eV": 0.22}, "shares_at_the_fermi_level_percent": {"Pt 5d": 17, "Zn 3d": 1, "the rest": 82}, "states_at_the_fermi_level_per_eV_per_atom_of_its_element": {"Pt 5d": 0.13, "Zn 3d": 0.005}}, "ground_state": {"method": "r²SCAN", "program": "our DFT code", "energy_above_hull_meV_per_atom": 48, "magnetic_order": "none"}, "notes_on_the_results": {"notes": ["Within 1.5 eV of the Fermi level the density of states, per eV and atom and averaged over about 0.1 eV, is highest (0.35) at −1.25 eV. Within 1.5 eV of the Fermi level it is lowest (0.19) at +1.45 eV.", "The rest of the states lies in shells that aren't named, such as most elements' outer s, or in no orbital, as between the atoms. At the Fermi level it is so large that the named shells are a poor description. Most metals' empty p shells aren't projected on, so their neighbours' counts and shares take in part of that weight.", "The remaining notes are on the crystal's structure and ground state.", "Another structure of this formula, one from Alexandria in space group C2/m too but with its atoms arranged differently, lies 11 meV per atom below the crystal."]}, "run_times": {"this_property": ["Our DFT code, r²SCAN single point with density of states (7 atoms, 600 k-points, 3,971-point k-mesh for the density of states): 27 s on 16 vCPUs (AMD EPYC)."]}}